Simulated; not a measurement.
{"formula": "TiSe", "space_group": "P6_3/mmc", "property": "band gap", "method": {"name": "HSE06, without phonons or spin–orbit coupling", "program": "dft", "known_error": "In our tests HSE06 left no gap in two magnets that are measured to have one of about 1 eV or more."}, "notes": ["The calculation keeps the crystal's symmetry, so it could miss a gap that needs orbitals or charges to order, or atoms to pair.", "The remaining notes are on the crystal's structure and ground state.", "A real form can lie above another if it is made at high pressure or temperature. DFT can also misrank two forms, as r²SCAN puts rutile above anatase, and hcp Co above bcc.", "A non-collinear magnetic order, of which none was calculated, may be lower.", "Without a U, r²SCAN can turn an insulating sulfide or selenide with moments into a metal, as r²SCAN did GaV₄S₈ in our tests, though most such metals had no gap in HSE06 either."], "caution": "The crystal's structure or ground state is in some doubt; see the notes after the results.", "structure": {"cell": {"a": 3.549, "c": 6.62}, "sites": [["Ti", "2a", 0, 0, 0], ["Se", "2c", "1/3", "2/3", 0.25]], "relaxed_in": "r²SCAN", "starting_structure": "a measured one from the Crystallography Open Database"}, "values": {"band_gap_eV": 0.0}, "ground_state": {"method": "r²SCAN", "program": "dft", "energy_above_hull_meV_per_atom": 34, "band_gap_eV": 0.0, "magnetic_order": "antiferromagnetic"}, "notes_on_the_results": {"notes": ["The remaining notes are on the crystal's structure and ground state.", "Its volume ends 6% larger and its cell's c ends 6% longer than in the measured structure from which it began, which is beyond the usual error.", "The crystal lies 34 meV per atom above another structure of this formula, one built by analogy with a form of TiS, in space group P-6m2.", "Only some starts reach its moments, and DFT often gives such a metal moments that the real one lacks, so this one's may not be real.", "In its magnetic order, a distortion strains the crystal by up to 0.4%, which is averaged out in the structure that is given."]}, "run_times": {"this_property": ["HSE06 single point with band energies, 2 runs (8 atoms, 108 k-points, bands at 10 k-points, spin-polarised): 5.5 to 12 min each on 16 vCPUs (AMD EPYC).", "PBEsol+U single point, 2 runs (8 atoms, 16 k-points, spin-polarised): 3 s each on 4 vCPUs (AMD EPYC).", "PBEsol+U search for the lowest filling of the orbitals (8 atoms, 16 k-points, spin-polarised, light settings): 35 s on 4 vCPUs (AMD EPYC).", "Together these used 4.7 vCPU-hours."]}}